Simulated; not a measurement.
{"formula": "Eu3Al2Ge4", "space_group": "C2/m", "property": "magnetic moments under pressure", "method": {"name": "r²SCAN, from cells of slightly less and more volume with the shape and atoms relaxed, at 0 K", "program": "dft", "known_error": "In our tests of r²SCAN on three strongly magnetic metals, the net moment's fall with pressure was within 12% of the measured one in two of them, but three times too small in YFe₂, and in 29 crystals whose d ln m/d ln V was 1 or more, another meta-GGA found no magnetic order in half, and typically differed by a factor of two in the rest."}, "notes": ["The remaining notes are on the crystal's structure and ground state.", "r²SCAN puts Eu's filled 4f levels too high, which narrows the gap of a compound of divalent Eu or closes it, and its volume can be 5% too small.", "r²SCAN can choose the wrong magnetic order in a metal."], "structure": {"cell": {"a": 12.123, "b": 4.167, "c": 8.741, "beta": 110.97}, "sites": [["Eu", "2a", 0, 0, 0], ["Eu", "4i", 0.3921, 0, 0.3142], ["Al", "4i", 0.2984, 0, 0.6508], ["Ge", "4i", 0.1008, 0, 0.3905], ["Ge", "4i", 0.2881, 0, 0.9447]], "relaxed_in": "r²SCAN", "starting_structure": "a calculated one from the Open Quantum Materials Database"}, "values": {"log_moment_slope_with_log_volume": -0.01, "hydrostatic_bulk_modulus_GPa": 54.4}, "ground_state": {"method": "r²SCAN", "program": "dft", "energy_above_hull_meV_per_atom": 5, "magnetic_order": "ferromagnetic"}, "notes_on_the_results": {"notes": ["With 2% less and more volume (steps of 0.02 in ln V), and the shape and atoms relaxed, in the same magnetic order, the pressure changes by +1.13 and −1.04 GPa, which is a bulk modulus of 54.4 GPa. Each 1% of volume changes a by 0.49%, b by 0.18% and c by 0.33%, and the angles too.", "The integral of the spin density's size, which is 2.40 μB per atom, changes by +0.02% when squeezed and by −0.02% when stretched, so d ln m/d ln V is −0.01. The net moment changes by −0.001 and 0.000 μB per formula unit."]}, "run_times": {"this_property": ["r²SCAN relaxation in a fixed cell, 7 runs (9 atoms, 480 k-points, spin-polarised): from 27 s (1 step) to 73 s (4 steps) on 16 vCPUs (AMD EPYC), summing to 6.5 min."]}}